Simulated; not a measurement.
{"formula": "AgScSnS4", "space_group": "Imma", "property": "Seebeck coefficient against doping and temperature", "of": {"carriers": "electrons"}, "method": {"name": "Boltzmann equation at a constant relaxation time, on HSE06's bands with spin–orbit coupling, as our own script fitted them to its levels and r²SCAN's", "program": "The DFT code and BoltzTraP2 26.3.1", "known_error": "In our tests on 16 doped crystals with gaps under 1 eV in r²SCAN, it missed 66 measured coefficients by 20 μV/K in the median, and nine in ten by under 70."}, "notes": ["BoltzTraP2 interpolated the bands from 194 k-points that symmetry leaves distinct, and misses further points near the edges by about 2 meV.", "Each mass is that of one parabolic band with as many electrons and the same conductivity or Seebeck coefficient. Those are of the electrons alone, and count the undoped crystal's own among them.", "The values without an axis are for grains of all orientations side by side.", "While one sign of carrier conducts, the coefficient depends on how the relaxation time changes with energy, and not on its length. The second set of values has scattering in proportion to the density of states, which in doped crystals missed measurements by more, nearly always falling short, and sometimes had the wrong sign.", "Doping only moves the Fermi level in the static crystal's bands, which is crude at 10²¹ per cm³. Phonon drag and polarons are left out, and whether the crystal can be so doped or so heated isn't calculated.", "The remaining notes are on the crystal's structure and ground state.", "r²SCAN puts Cu's and Ag's filled d levels too high, so such a compound's gap is typically 0.6 to 1.1 eV too narrow, and can close."], "caution": "Some of these results are doubtful; see the notes after them.", "values": {"net_doping_per_cm3": [1e+18, 1e+19, 1e+20, 1e+21], "seebeck_coefficient_microvolt_per_K": {"300 K": [-306, -133, -37, null], "600 K": [-401, -213, -78, null], "900 K": [-442, -273, -124, null]}, "seebeck_coefficient_with_scattering_by_density_of_states_microvolt_per_K": {"300 K": [-250, -89, -8, null], "600 K": [-340, -155, -20, null], "900 K": [-388, -201, -40, null]}, "seebeck_coefficient_by_axis_microvolt_per_K": {"a": {"300 K": [-304, -130, -36, null], "600 K": [-398, -210, -76, null], "900 K": [-445, -269, -120, null]}, "b": {"300 K": [-311, -137, -38, null], "600 K": [-407, -218, -79, null], "900 K": [-439, -276, -122, null]}, "c": {"300 K": [-305, -131, -36, null], "600 K": [-400, -211, -79, null], "900 K": [-443, -274, -131, null]}}, "conductivity_over_relaxation_time_1e18_per_ohm_m_s": {"300 K": [0.11, 1.1, 8.0, null], "600 K": [0.1, 0.98, 7.6, null], "900 K": [0.096, 0.88, 7.1, null]}, "conductivity_over_relaxation_time_by_axis_1e18_per_ohm_m_s": {"a": {"300 K": [0.13, 1.2, 8.4, null], "600 K": [0.11, 1.1, 8.0, null], "900 K": [0.1, 0.94, 7.4, null]}, "b": {"300 K": [0.1, 1.0, 8.1, null], "600 K": [0.096, 0.94, 7.7, null], "900 K": [0.093, 0.85, 7.0, null]}, "c": {"300 K": [0.11, 1.0, 7.5, null], "600 K": [0.098, 0.94, 7.2, null], "900 K": [0.092, 0.84, 6.8, null]}}, "undoped_seebeck_coefficient_microvolt_per_K": {"600 K": -403, "900 K": -275}, "undoped_seebeck_coefficient_with_scattering_by_density_of_states_microvolt_per_K": {"600 K": -758, "900 K": -503}, "undoped_seebeck_coefficient_by_axis_microvolt_per_K": {"a": {"600 K": -603, "900 K": -368}, "b": {"600 K": -201, "900 K": -192}, "c": {"600 K": -438, "900 K": -271}}, "undoped_conductivity_over_relaxation_time_1e18_per_ohm_m_s": {"600 K": 0.00074, "900 K": 0.026}, "undoped_conductivity_over_relaxation_time_by_axis_1e18_per_ohm_m_s": {"a": {"600 K": 0.00071, "900 K": 0.026}, "b": {"600 K": 0.00082, "900 K": 0.028}, "c": {"600 K": 0.0007, "900 K": 0.025}}, "undoped_carriers_of_each_sign_per_cm3": {"600 K": 5600000000000000.0, "900 K": 2.3e+17}, "fermi_level_above_the_conduction_band_bottom_eV": {"300 K": [-0.02, 0.06, 0.28, null], "600 K": [-0.11, 0.03, 0.26, null], "900 K": [-0.22, -0.03, 0.23, null]}, "conductivity_mass_in_electron_masses": {"300 K": [0.25, 0.26, 0.35, null], "600 K": [0.28, 0.29, 0.37, null], "900 K": [0.31, 0.32, 0.4, null]}, "seebeck_mass_in_electron_masses": {"300 K": [0.23, 0.24, 0.26, null], "600 K": [0.24, 0.25, 0.29, null], "900 K": [0.27, 0.27, 0.34, null]}, "highest_power_factor_over_relaxation_time_1e10_W_per_m_K2_s": {"300 K": 2.3, "600 K": 9.3, "900 K": 20}, "doping_at_that_power_factor_per_cm3": {"300 K": 4e+20, "600 K": 4e+20, "900 K": 5e+20}, "seebeck_coefficient_at_that_power_factor_microvolt_per_K": {"300 K": -33, "600 K": -65, "900 K": -92}, "with_a_coefficient_of_at_least_100_microvolt_per_K": {"highest_power_factor_over_relaxation_time_1e10_W_per_m_K2_s": {"300 K": 1.9, "600 K": 5.1, "900 K": 15}, "doping_at_that_power_factor_per_cm3": {"300 K": 1e+19, "600 K": 3e+19, "900 K": 3e+20}, "seebeck_coefficient_at_that_power_factor_microvolt_per_K": {"300 K": -133, "600 K": -138, "900 K": -100}}, "gap_of_these_bands_eV": 0.92}, "structure": {"cell": {"a": 7.577, "b": 7.634, "c": 10.777}, "sites": [["Ag", "4e", 0, 0.25, 0.6343], ["Sc", "4c", 0.25, 0.25, 0.25], ["Sn", "4a", 0, 0, 0], ["S", "8h", 0, 0.0203, 0.2373], ["S", "8i", 0.2323, 0.25, 0.0065]], "relaxed_in": "r²SCAN", "starting_structure": "a calculated one from the Alexandria database"}, "ground_state": {"method": "r²SCAN", "program": "dft", "energy_above_hull_meV_per_atom": 0, "magnetic_order": "none"}, "notes_on_the_results": {"notes": ["The bands are r²SCAN's, corrected by a fit to HSE06's own levels at 36 k-points. Near the edges the fit misses a point that is left out of it by about 4 meV, on average.", "The bands have a gap of 0.92 eV, against a gap of 0.37 eV in r²SCAN with spin–orbit coupling.", "Within 0.3 eV of their bottom, the conduction bands have minima at Γ (one valley).", "The undoped crystal's own electrons and holes change the coefficient by 10 μV/K or more up to 10¹⁸ per cm³ at 900 K, and the second set's often at heavier doping and lower temperature too. Those values hang on the gap, and on giving electrons and holes the same relaxation time.", "The undoped values hang on the gap, and the coefficient above all on the assumption that electrons and holes have the same relaxation time. At 600 K they hold only for a perfect crystal, since a real one's defects can outnumber so few carriers. At 300 K the gap is too wide for the sums to give them.", "A null Seebeck coefficient at one doping is where the Fermi level would lie over 0.5 eV beyond the gap, which wasn't calculated.", "The highest power factor is sought among the dopings of 10¹⁷ to 10²¹ per cm³ that give the coefficient the carriers' own sign, and leave the Fermi level within 0.5 eV of the gap. At 300, 600 and 900 K it is still rising at one of those limits. At 300, 600 and 900 K its coefficient is under 100 μV/K in size, so the carriers' own conduction of heat would leave a poor thermoelectric."]}, "run_times": {"this_property": ["r²SCAN+SOC single point with band energies, 7 runs (14 atoms, 72 k-points): from 14 s (bands at 27 k-points) to 41 s (bands at 88 k-points) on 16 vCPUs (AMD EPYC), summing to 2.8 min.", "Gaussian-process model of a hybrid's correction to the bands, 3 runs: 1 s each on 4 vCPUs (AMD EPYC), summing to 3 s.", "HSE06+SOC single point with band energies, 2 runs (14 atoms, 16 k-points, light settings): 82 s (bands at 12 k-points) and 2.7 min (bands at 18 k-points) on 16 vCPUs (AMD EPYC).", "BoltzTraP2, band interpolation and Boltzmann transport (14 atoms, 9 bands, 194 irreducible k-points): 4 s on 4 vCPUs (AMD EPYC).", "BoltzTraP2, band interpolation and search for valleys (14 atoms, 9 bands, 194 irreducible k-points): 2 s on 4 vCPUs (AMD EPYC).", "Together these used 1.8 vCPU-hours."]}}